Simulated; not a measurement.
{"material": "amorphous AlYO₃ on GaN", "family": "amorphous insulators on GaN and silicon carbide", "design": {"channel": "GaN", "host": "Y", "guest": "Al", "share": 0.5, "nitrogen": 0}, "what": "one periodic stack of amorphous AlYO₃ and GaN(0001), with two interfaces", "formula": "Al23Ga120Y23H18N120O78", "method": "Quenched from the melt with the learned potential PET-MAD, and partly relaxed in r²SCAN with the channel's inner planes held. The barriers use this stack's line-up, HSE06 edges for the channel, and dielectric-dependent PBE0 edges for the vibrating glass. The channel is two mirrored halves, whose backs are capped with hydrogen and face each other across a gap.", "check_against_measurements": {"summary": "Barriers for holes were compared with 18 photoemission values from three groups, mostly of simple oxides on GaN. A change of insulator within one group's values was 0.63 eV off, against 1.03 eV for predicting no change, but among the metal oxides alone it was hardly better than predicting no change. Barriers for electrons failed the same check (1.6 eV off, no better than no change), and oxynitrides, the interface's own dipole and the other properties are unchecked.", "properties": {"barrier for holes": {"bar": "missed, with an error in a change of 0.63 eV, where 0.5 was allowed and predicting no change gives 1.03", "least_change_taken_as_resolved": "0.65 eV"}}, "failed": {"barrier for electrons": "an error in a change of 1.63 eV, against a bar of 0.50 and 1.60 for predicting no change"}}, "known_limit": "Against 12 measured cases on GaN and SiC, ten of this method's conduction edges were within about 0.8 eV, as often high as low. MgO's was about 3 eV too low, and that of an oxide of Al and Ti 1.5 eV too high. So a change in the barrier for electrons between insulators was no better than predicting none.", "caveats": ["By our own rule, a cell is partly crystallised if its cations' strongest Bragg peak is over half a perfect crystal's. Glassy ones have 0.15 to 0.4 of it, and some lie between.", "The hybrid's gaps of these glasses can miss those of real films by about 2 eV either way. Silica's is 9.9 eV against a measured 8.9 (Afanas'ev and Stesmans, 2000), and MgO's barriers on GaN are 2.3 eV for holes and 0.1 for electrons, against a measured 1.2 and 2.8 (Supardan and colleagues, 2019)."], "against_photoemission": "This very pair wasn't compared. In the check's Al₂O₃ on GaN, the insulator's conduction edge over the channel's valence edge is 0.13 eV above the median of 3 series of measurements (whose values span 0.8 eV), and the barrier for holes is within 0.1 eV of the median of 2 series of measurements (whose values span 0.8 eV). In the check's Al₀.₆₄Ti₀.₃₆O₁.₆₈ on GaN, the insulator's conduction edge over the channel's valence edge is 1.55 eV above one group's measured value, and the barrier for holes is 0.66 eV above one group's measured value. This design may miss by another amount.", "quench_ps": 13.8, "partly_crystallised": false, "strongest_bragg_peak_of_the_cations": 0.191, "barriers_ev": {"electrons": 2.084, "holes": 1.18}, "r2scan_gap_at_one_k_point_ev": 2.251, "largest_force_left_ev_angstrom": 0.106, "structure_from_learned_potential": {"lattice_angstrom": [[9.567, 5.524, 0.0], [-9.567, 5.524, 0.0], [0.0, 0.0, 46.894]], "sites_fractional": [["Ga", 0.0047, 0.5048, 0.6002], ["Ga", 0.1669, 0.8386, 0.5991], ["Ga", 0.0044, 0.0047, 0.5986], ["Ga", 0.1708, 0.3446, 0.5963], ["Ga", 0.3396, 0.6725, 0.5974], ["Ga", 0.3318, 0.1689, 0.5973], ["Ga", 0.4998, 0.4972, 0.5971], ["Ga", 0.6686, 0.839, 0.5978], ["Ga", 0.504, 0.001, 0.5992], ["Ga", 0.6643, 0.3296, 0.6006], ["Ga", 0.8381, 0.6692, 0.5981], ["Ga", 0.8354, 0.1724, 0.5981], ["N", 0.1693, 0.6716, 0.5855], ["N", 0.3355, 0.0017, 0.5857], ["N", 0.1684, 0.1739, 0.584], ["N", 0.3403, 0.5071, 0.5835], ["N", 0.5027, 0.8365, 0.5835], ["N", 0.5017, 0.3321, 0.5842], ["N", 0.6693, 0.6684, 0.5857], ["N", 0.8369, 0.0046, 0.5853], ["N", 0.6673, 0.1684, 0.5848], ["N", 0.8336, 0.4978, 0.5866], ["N", 0.0009, 0.8369, 0.5841], ["N", 0.0001, 0.3397, 0.584], ["Ga", 0.1666, 0.6671, 0.5434], ["Ga", 0.3339, 0.9998, 0.5434], ["Ga", 0.1668, 0.1675, 0.5427], ["Ga", 0.3345, 0.5011, 0.5423], ["Ga", 0.5003, 0.8339, 0.5425], ["Ga", 0.5007, 0.3329, 0.5428], ["Ga", 0.6672, 0.667, 0.5433], ["Ga", 0.8341, 0.0008, 0.5433], ["Ga", 0.6666, 0.167, 0.5433], ["Ga", 0.8332, 0.4987, 0.5439], ["Ga", 0.0002, 0.834, 0.5428], ["Ga", 0.9995, 0.3344, 0.5428], ["N", 0.0, 0.5, 0.5293], ["N", 0.1667, 0.8333, 0.5293], ["N", 0.0, 0.0, 0.5293], ["N", 0.1667, 0.3333, 0.5293], ["N", 0.3333, 0.6667, 0.5293], ["N", 0.3333, 0.1667, 0.5293], ["N", 0.5, 0.5, 0.5293], ["N", 0.6667, 0.8333, 0.5293], ["N", 0.5, 0.0, 0.5293], ["N", 0.6667, 0.3333, 0.5293], ["N", 0.8333, 0.6667, 0.5293], ["N", 0.8333, 0.1667, 0.5293], ["Ga", 0.0, 0.5, 0.4876], ["Ga", 0.1667, 0.8333, 0.4876], ["Ga", 0.0, 0.0, 0.4876], ["Ga", 0.1667, 0.3333, 0.4876], ["Ga", 0.3333, 0.6667, 0.4876], ["Ga", 0.3333, 0.1667, 0.4876], ["Ga", 0.5, 0.5, 0.4876], ["Ga", 0.6667, 0.8333, 0.4876], ["Ga", 0.5, 0.0, 0.4876], ["Ga", 0.6667, 0.3333, 0.4876], ["Ga", 0.8333, 0.6667, 0.4876], ["Ga", 0.8333, 0.1667, 0.4876], ["N", 0.1667, 0.6667, 0.4739], ["N", 0.3333, 1.0, 0.4739], ["N", 0.1667, 0.1667, 0.4739], ["N", 0.3333, 0.5, 0.4739], ["N", 0.5, 0.8333, 0.4739], ["N", 0.5, 0.3333, 0.4739], ["N", 0.6667, 0.6667, 0.4739], ["N", 0.8333, 1.0, 0.4739], ["N", 0.6667, 0.1667, 0.4739], ["N", 0.8333, 0.5, 0.4739], ["N", 0.0, 0.8333, 0.4739], ["N", 1.0, 0.3333, 0.4739], ["Ga", 0.1667, 0.6667, 0.4322], ["Ga", 0.3333, 1.0, 0.4322], ["Ga", 0.1667, 0.1667, 0.4322], ["Ga", 0.3333, 0.5, 0.4322], ["Ga", 0.5, 0.8333, 0.4322], ["Ga", 0.5, 0.3333, 0.4322], ["Ga", 0.6667, 0.6667, 0.4322], ["Ga", 0.8333, 1.0, 0.4322], ["Ga", 0.6667, 0.1667, 0.4322], ["Ga", 0.8333, 0.5, 0.4322], ["Ga", 0.0, 0.8333, 0.4322], ["Ga", 1.0, 0.3333, 0.4322], ["N", 0.0, 0.5, 0.4185], ["N", 0.1667, 0.8333, 0.4185], ["N", 0.0, 0.0, 0.4185], ["N", 0.1667, 0.3333, 0.4185], ["N", 0.3333, 0.6667, 0.4185], ["N", 0.3333, 0.1667, 0.4185], ["N", 0.5, 0.5, 0.4185], ["N", 0.6667, 0.8333, 0.4185], ["N", 0.5, 0.0, 0.4185], ["N", 0.6667, 0.3333, 0.4185], ["N", 0.8333, 0.6667, 0.4185], ["N", 0.8333, 0.1667, 0.4185], ["Ga", 0.0, 0.5, 0.3768], ["Ga", 0.1667, 0.8333, 0.3768], ["Ga", 0.0, 0.0, 0.3768], ["Ga", 0.1667, 0.3333, 0.3768], ["Ga", 0.3333, 0.6667, 0.3768], ["Ga", 0.3333, 0.1667, 0.3768], ["Ga", 0.5, 0.5, 0.3768], ["Ga", 0.6667, 0.8333, 0.3768], ["Ga", 0.5, 0.0, 0.3768], ["Ga", 0.6667, 0.3333, 0.3768], ["Ga", 0.8333, 0.6667, 0.3768], ["Ga", 0.8333, 0.1667, 0.3768], ["N", 0.1667, 0.6667, 0.3631], ["N", 0.3333, 1.0, 0.3631], ["N", 0.1667, 0.1667, 0.3631], ["N", 0.3333, 0.5, 0.3631], ["N", 0.5, 0.8333, 0.3631], ["N", 0.5, 0.3333, 0.3631], ["N", 0.6667, 0.6667, 0.3631], ["N", 0.8333, 1.0, 0.3631], ["N", 0.6667, 0.1667, 0.3631], ["N", 0.8333, 0.5, 0.3631], ["N", 0.0, 0.8333, 0.3631], ["N", 1.0, 0.3333, 0.3631], ["H", 0.3333, 1.0, 0.3414], ["H", 0.1667, 0.1667, 0.3414], ["H", 0.3333, 0.5, 0.3414], ["H", 0.5, 0.8333, 0.3414], ["H", 0.6667, 0.6667, 0.3414], ["H", 0.6667, 0.1667, 0.3414], ["H", 0.8333, 0.5, 0.3414], ["H", 0.0, 0.8333, 0.3414], ["H", 1.0, 0.3333, 0.3414], ["Ga", 0.001, 0.5048, 0.9988], ["Ga", 0.1656, 0.8346, 0.0023], ["Ga", 0.0017, 0.0018, 0.0016], ["Ga", 0.1714, 0.3339, 0.9973], ["Ga", 0.332, 0.6662, 0.0026], ["Ga", 0.3368, 0.1675, 0.0013], ["Ga", 0.5024, 0.5061, 0.9998], ["Ga", 0.6712, 0.8385, 0.0006], ["Ga", 0.4962, 0.9977, 0.9992], ["Ga", 0.6613, 0.329, 0.9996], ["Ga", 0.8335, 0.6665, 0.0008], ["Ga", 0.8341, 0.1685, 0.0017], ["N", 0.1655, 0.6663, 0.0148], ["N", 0.3342, 0.9998, 0.015], ["N", 0.1695, 0.1694, 0.0136], ["N", 0.3339, 0.4999, 0.0137], ["N", 0.5021, 0.8348, 0.0131], ["N", 0.501, 0.3393, 0.0134], ["N", 0.6678, 0.6701, 0.0139], ["N", 0.8351, 0.0023, 0.0148], ["N", 0.6633, 0.163, 0.0139], ["N", 0.8298, 0.497, 0.0133], ["N", 0.9986, 0.8338, 0.0144], ["N", 0.0053, 0.3375, 0.0122], ["Ga", 0.1658, 0.666, 0.0559], ["Ga", 0.334, 0.0, 0.0559], ["Ga", 0.1673, 0.1678, 0.0552], ["Ga", 0.3332, 0.499, 0.0553], ["Ga", 0.5008, 0.8344, 0.0553], ["Ga", 0.5007, 0.3346, 0.0553], ["Ga", 0.6667, 0.667, 0.0555], ["Ga", 0.8335, 0.0002, 0.056], ["Ga", 0.6658, 0.166, 0.0554], ["Ga", 0.8329, 0.4992, 0.055], ["Ga", 0.9997, 0.8334, 0.0559], ["Ga", 0.0019, 0.3347, 0.0546], ["N", 0.0, 0.5, 0.069], ["N", 0.1667, 0.8333, 0.069], ["N", 0.0, 0.0, 0.069], ["N", 0.1667, 0.3333, 0.069], ["N", 0.3333, 0.6667, 0.069], ["N", 0.3333, 0.1667, 0.069], ["N", 0.5, 0.5, 0.069], ["N", 0.6667, 0.8333, 0.069], ["N", 0.5, 0.0, 0.069], ["N", 0.6667, 0.3333, 0.069], ["N", 0.8333, 0.6667, 0.069], ["N", 0.8333, 0.1667, 0.069], ["Ga", 0.0, 0.5, 0.1108], ["Ga", 0.1667, 0.8333, 0.1108], ["Ga", 0.0, 0.0, 0.1108], ["Ga", 0.1667, 0.3333, 0.1108], ["Ga", 0.3333, 0.6667, 0.1108], ["Ga", 0.3333, 0.1667, 0.1108], ["Ga", 0.5, 0.5, 0.1108], ["Ga", 0.6667, 0.8333, 0.1108], ["Ga", 0.5, 0.0, 0.1108], ["Ga", 0.6667, 0.3333, 0.1108], ["Ga", 0.8333, 0.6667, 0.1108], ["Ga", 0.8333, 0.1667, 0.1108], ["N", 0.1667, 0.6667, 0.1244], ["N", 0.3333, 1.0, 0.1244], ["N", 0.1667, 0.1667, 0.1244], ["N", 0.3333, 0.5, 0.1244], ["N", 0.5, 0.8333, 0.1244], ["N", 0.5, 0.3333, 0.1244], ["N", 0.6667, 0.6667, 0.1244], ["N", 0.8333, 1.0, 0.1244], ["N", 0.6667, 0.1667, 0.1244], ["N", 0.8333, 0.5, 0.1244], ["N", 0.0, 0.8333, 0.1244], ["N", 1.0, 0.3333, 0.1244], ["Ga", 0.1667, 0.6667, 0.1662], ["Ga", 0.3333, 1.0, 0.1662], ["Ga", 0.1667, 0.1667, 0.1662], ["Ga", 0.3333, 0.5, 0.1662], ["Ga", 0.5, 0.8333, 0.1662], ["Ga", 0.5, 0.3333, 0.1662], ["Ga", 0.6667, 0.6667, 0.1662], ["Ga", 0.8333, 1.0, 0.1662], ["Ga", 0.6667, 0.1667, 0.1662], ["Ga", 0.8333, 0.5, 0.1662], ["Ga", 0.0, 0.8333, 0.1662], ["Ga", 1.0, 0.3333, 0.1662], ["N", 0.0, 0.5, 0.1798], ["N", 0.1667, 0.8333, 0.1798], ["N", 0.0, 0.0, 0.1798], ["N", 0.1667, 0.3333, 0.1798], ["N", 0.3333, 0.6667, 0.1798], ["N", 0.3333, 0.1667, 0.1798], ["N", 0.5, 0.5, 0.1798], ["N", 0.6667, 0.8333, 0.1798], ["N", 0.5, 0.0, 0.1798], ["N", 0.6667, 0.3333, 0.1798], ["N", 0.8333, 0.6667, 0.1798], ["N", 0.8333, 0.1667, 0.1798], ["Ga", 0.0, 0.5, 0.2215], ["Ga", 0.1667, 0.8333, 0.2215], ["Ga", 0.0, 0.0, 0.2215], ["Ga", 0.1667, 0.3333, 0.2215], ["Ga", 0.3333, 0.6667, 0.2215], ["Ga", 0.3333, 0.1667, 0.2215], ["Ga", 0.5, 0.5, 0.2215], ["Ga", 0.6667, 0.8333, 0.2215], ["Ga", 0.5, 0.0, 0.2215], ["Ga", 0.6667, 0.3333, 0.2215], ["Ga", 0.8333, 0.6667, 0.2215], ["Ga", 0.8333, 0.1667, 0.2215], ["N", 0.1667, 0.6667, 0.2352], ["N", 0.3333, 1.0, 0.2352], ["N", 0.1667, 0.1667, 0.2352], ["N", 0.3333, 0.5, 0.2352], ["N", 0.5, 0.8333, 0.2352], ["N", 0.5, 0.3333, 0.2352], ["N", 0.6667, 0.6667, 0.2352], ["N", 0.8333, 1.0, 0.2352], ["N", 0.6667, 0.1667, 0.2352], ["N", 0.8333, 0.5, 0.2352], ["N", 0.0, 0.8333, 0.2352], ["N", 1.0, 0.3333, 0.2352], ["H", 0.3333, 1.0, 0.2569], ["H", 0.1667, 0.1667, 0.2569], ["H", 0.3333, 0.5, 0.2569], ["H", 0.5, 0.8333, 0.2569], ["H", 0.6667, 0.6667, 0.2569], ["H", 0.6667, 0.1667, 0.2569], ["H", 0.8333, 0.5, 0.2569], ["H", 0.0, 0.8333, 0.2569], ["H", 1.0, 0.3333, 0.2569], ["O", 0.8475, 0.1951, 0.6372], ["Y", 0.616, 0.4416, 0.7265], ["O", 0.5451, 0.2217, 0.7377], ["Al", 0.5047, 0.8238, 0.6553], ["O", 0.3441, 0.9302, 0.8047], ["O", 0.2514, 0.4852, 0.8464], ["Y", 0.3524, 0.5608, 0.7125], ["Al", 0.3446, 0.5259, 0.9459], ["O", 0.8389, 0.0812, 0.6927], ["Al", 0.1925, 0.544, 0.6543], ["Y", 0.0235, 0.4947, 0.7123], ["O", 0.8216, 0.6748, 0.9616], ["Al", 0.8522, 0.0216, 0.9478], ["Al", 0.8817, 0.7919, 0.7664], ["O", 0.4546, 0.9689, 0.9586], ["O", 0.0266, 0.3809, 0.7986], ["O", 0.5673, 0.6927, 0.8327], ["Al", 0.3022, 0.8028, 0.9486], ["Y", 0.9862, 0.6864, 0.9315], ["Y", 0.4954, 0.6273, 0.7803], ["O", 0.4725, 0.5035, 0.7404], ["O", 0.2455, 0.1453, 0.8096], ["O", 0.7242, 0.6269, 0.6987], ["Al", 0.8759, 0.455, 0.8795], ["O", 0.4899, 0.4269, 0.8691], ["Al", 0.7019, 0.2192, 0.7422], ["O", 0.3496, 0.691, 0.801], ["O", 0.0961, 0.6015, 0.7527], ["O", 0.6507, 0.8253, 0.6369], ["Y", 0.5466, 0.2699, 0.8802], ["O", 0.6271, 0.2958, 0.6403], ["Y", 0.8041, 0.1356, 0.7963], ["O", 0.3503, 0.1525, 0.963], ["Al", 0.0243, 0.7059, 0.8363], ["O", 0.2754, 0.4322, 0.7912], ["O", 0.8882, 0.8703, 0.7311], ["O", 0.3186, 0.9224, 0.7301], ["O", 0.5225, 0.7089, 0.6842], ["O", 0.1389, 0.1132, 0.6879], ["O", 0.0413, 0.5562, 0.641], ["O", 0.504, 0.4689, 0.6365], ["O", 0.7161, 0.0663, 0.7492], ["O", 0.6003, 0.942, 0.8166], ["O", 0.9821, 0.5152, 0.9601], ["O", 0.3265, 0.6651, 0.9625], ["Y", 0.2627, 0.9212, 0.8834], ["Y", 0.2832, 0.7914, 0.7656], ["Al", 0.2776, 0.0179, 0.8245], ["O", 0.478, 0.3271, 0.6894], ["Y", 0.195, 0.5769, 0.8817], ["O", 0.2245, 0.7503, 0.9149], ["Y", 0.8284, 0.3288, 0.937], ["O", 0.8514, 0.6299, 0.749], ["Al", 0.1826, 0.0259, 0.6566], ["O", 0.2472, 0.6855, 0.6892], ["O", 0.8496, 0.666, 0.638], ["O", 0.2227, 0.3541, 0.9583], ["O", 0.3443, 0.7916, 0.8594], ["O", 0.0088, 0.6269, 0.8707], ["O", 0.1019, 0.6248, 0.8172], ["O", 0.5673, 0.4942, 0.8056], ["Al", 0.7167, 0.6598, 0.8186], ["Y", 0.0114, 0.1156, 0.7251], ["O", 0.6667, 0.8906, 0.8763], ["O", 0.6321, 0.165, 0.9126], ["Y", 0.8785, 0.886, 0.8857], ["O", 0.863, 0.6269, 0.8171], ["O", 0.7971, 0.3262, 0.7118], ["O", 0.8095, 0.4885, 0.9108], ["O", 0.0382, 0.032, 0.6371], ["Al", 0.4173, 0.8412, 0.8243], ["O", 0.7716, 0.3, 0.7756], ["Y", 0.6481, 0.8945, 0.7185], ["O", 0.0059, 0.1407, 0.7782], ["Y", 0.6863, 0.154, 0.6671], ["O", 0.7139, 0.7081, 0.9099], ["O", 0.8422, 0.0757, 0.8396], ["O", 0.1425, 0.4267, 0.6843], ["Y", 0.3356, 0.1267, 0.7173], ["O", 0.8334, 0.1564, 0.9626], ["O", 0.0026, 0.0235, 0.9624], ["Al", 0.4943, 0.1365, 0.9415], ["O", 0.1678, 0.3903, 0.6335], ["O", 0.5288, 0.9836, 0.6373], ["O", 0.6346, 0.2806, 0.9616], ["O", 0.0444, 0.8903, 0.782], ["O", 0.1007, 0.3507, 0.7372], ["Y", 0.5314, 0.6413, 0.879], ["O", 0.4478, 0.7418, 0.7435], ["Al", 0.886, 0.719, 0.7146], ["Y", 0.9258, 0.5145, 0.7849], ["Y", 0.1878, 0.1192, 0.9344], ["O", 0.3259, 0.1728, 0.6372], ["O", 0.1628, 0.8171, 0.9636], ["O", 0.3923, 0.1074, 0.8532], ["Y", 0.3735, 0.3714, 0.8279], ["O", 0.3488, 0.6825, 0.6375], ["O", 0.7337, 0.7602, 0.7854], ["O", 0.072, 0.9114, 0.9085], ["Al", 0.6844, 0.6909, 0.9465], ["O", 0.8137, 0.8069, 0.8436], ["O", 0.5145, 0.5606, 0.9599], ["O", 0.3744, 0.1171, 0.9121], ["O", 0.1362, 0.8502, 0.6384], ["O", 0.2933, 0.9917, 0.6793], ["O", 0.351, 0.5596, 0.9095], ["Al", 0.1963, 0.5271, 0.8137], ["O", 0.8949, 0.063, 0.9117], ["O", 0.5187, 0.9378, 0.6886], ["O", 0.7456, 0.3135, 0.8604], ["O", 0.1323, 0.8852, 0.8444], ["O", 0.9938, 0.6886, 0.6917], ["O", 0.1979, 0.1359, 0.748], ["Al", 0.6976, 0.8851, 0.8387], ["Y", 0.0273, 0.2027, 0.66], ["Al", 0.481, 0.3117, 0.6524], ["O", 0.9675, 0.3742, 0.8946], ["Al", 0.0062, 0.6908, 0.6539], ["O", 0.7088, 0.8549, 0.9603], ["Y", 0.6599, 0.6541, 0.6578], ["Al", 0.3299, 0.8698, 0.6954], ["Y", 0.78, 0.133, 0.8791], ["Al", 0.1133, 0.3301, 0.7736], ["Al", 0.1251, 0.0718, 0.7814]]}, "structure_after_r2scan": {"lattice_angstrom": [[9.567, 5.524, 0.0], [-9.567, 5.524, 0.0], [0.0, 0.0, 46.894]], "sites_fractional": [["Ga", 0.0022, 0.5017, 0.6], ["Ga", 0.1642, 0.8352, 0.599], ["Ga", 0.002, 0.0019, 0.5982], ["Ga", 0.1687, 0.3417, 0.5966], ["Ga", 0.337, 0.6693, 0.5972], ["Ga", 0.329, 0.1652, 0.5972], ["Ga", 0.4971, 0.4932, 0.5972], ["Ga", 0.666, 0.8356, 0.5979], ["Ga", 0.5017, 0.9976, 0.5992], ["Ga", 0.6618, 0.3263, 0.6006], ["Ga", 0.8359, 0.6666, 0.598], ["Ga", 0.8332, 0.17, 0.5984], ["N", 0.1671, 0.6689, 0.5854], ["N", 0.3332, 0.9986, 0.5856], ["N", 0.1666, 0.1718, 0.5839], ["N", 0.3382, 0.5041, 0.5836], ["N", 0.5007, 0.8336, 0.5834], ["N", 0.4994, 0.3287, 0.5842], ["N", 0.6668, 0.665, 0.5857], ["N", 0.8343, 0.002, 0.5853], ["N", 0.6652, 0.1655, 0.5848], ["N", 0.8313, 0.4951, 0.5865], ["N", 0.9989, 0.8343, 0.584], ["N", 0.9982, 0.3372, 0.5841], ["Ga", 0.1664, 0.667, 0.5434], ["Ga", 0.3336, 0.9993, 0.5435], ["Ga", 0.1666, 0.1675, 0.5427], ["Ga", 0.3342, 0.5007, 0.5425], ["Ga", 0.5001, 0.8336, 0.5426], ["Ga", 0.5005, 0.3325, 0.5429], ["Ga", 0.6668, 0.6666, 0.5434], ["Ga", 0.8337, 0.0006, 0.5434], ["Ga", 0.6663, 0.1667, 0.5434], ["Ga", 0.8329, 0.4984, 0.5439], ["Ga", 1.0, 0.8337, 0.5428], ["Ga", 0.9992, 0.3341, 0.5429], ["N", 0.0, 0.5, 0.5293], ["N", 0.1667, 0.8333, 0.5293], ["N", 0.0, 0.0, 0.5293], ["N", 0.1667, 0.3333, 0.5293], ["N", 0.3333, 0.6667, 0.5293], ["N", 0.3333, 0.1667, 0.5293], ["N", 0.5, 0.5, 0.5293], ["N", 0.6667, 0.8333, 0.5293], ["N", 0.5, 0.0, 0.5293], ["N", 0.6667, 0.3333, 0.5293], ["N", 0.8333, 0.6667, 0.5293], ["N", 0.8333, 0.1667, 0.5293], ["Ga", 0.0, 0.5, 0.4876], ["Ga", 0.1667, 0.8333, 0.4876], ["Ga", 0.0, 0.0, 0.4876], ["Ga", 0.1667, 0.3333, 0.4876], ["Ga", 0.3333, 0.6667, 0.4876], ["Ga", 0.3333, 0.1667, 0.4876], ["Ga", 0.5, 0.5, 0.4876], ["Ga", 0.6667, 0.8333, 0.4876], ["Ga", 0.5, 0.0, 0.4876], ["Ga", 0.6667, 0.3333, 0.4876], ["Ga", 0.8333, 0.6667, 0.4876], ["Ga", 0.8333, 0.1667, 0.4876], ["N", 0.1667, 0.6667, 0.4739], ["N", 0.3333, 1.0, 0.4739], ["N", 0.1667, 0.1667, 0.4739], ["N", 0.3333, 0.5, 0.4739], ["N", 0.5, 0.8333, 0.4739], ["N", 0.5, 0.3333, 0.4739], ["N", 0.6667, 0.6667, 0.4739], ["N", 0.8333, 1.0, 0.4739], ["N", 0.6667, 0.1667, 0.4739], ["N", 0.8333, 0.5, 0.4739], ["N", 0.0, 0.8333, 0.4739], ["N", 1.0, 0.3333, 0.4739], ["Ga", 0.1667, 0.6667, 0.4322], ["Ga", 0.3333, 1.0, 0.4322], ["Ga", 0.1667, 0.1667, 0.4322], ["Ga", 0.3333, 0.5, 0.4322], ["Ga", 0.5, 0.8333, 0.4322], ["Ga", 0.5, 0.3333, 0.4322], ["Ga", 0.6667, 0.6667, 0.4322], ["Ga", 0.8333, 1.0, 0.4322], ["Ga", 0.6667, 0.1667, 0.4322], ["Ga", 0.8333, 0.5, 0.4322], ["Ga", 0.0, 0.8333, 0.4322], ["Ga", 1.0, 0.3333, 0.4322], ["N", 0.0, 0.5, 0.4185], ["N", 0.1667, 0.8333, 0.4185], ["N", 0.0, 0.0, 0.4185], ["N", 0.1667, 0.3333, 0.4185], ["N", 0.3333, 0.6667, 0.4185], ["N", 0.3333, 0.1667, 0.4185], ["N", 0.5, 0.5, 0.4185], ["N", 0.6667, 0.8333, 0.4185], ["N", 0.5, 0.0, 0.4185], ["N", 0.6667, 0.3333, 0.4185], ["N", 0.8333, 0.6667, 0.4185], ["N", 0.8333, 0.1667, 0.4185], ["Ga", 0.0, 0.5, 0.3768], ["Ga", 0.1667, 0.8333, 0.3768], ["Ga", 0.0, 0.0, 0.3768], ["Ga", 0.1667, 0.3333, 0.3768], ["Ga", 0.3333, 0.6667, 0.3768], ["Ga", 0.3333, 0.1667, 0.3768], ["Ga", 0.5, 0.5, 0.3768], ["Ga", 0.6667, 0.8333, 0.3768], ["Ga", 0.5, 0.0, 0.3768], ["Ga", 0.6667, 0.3333, 0.3768], ["Ga", 0.8333, 0.6667, 0.3768], ["Ga", 0.8333, 0.1667, 0.3768], ["N", 0.1667, 0.6667, 0.3631], ["N", 0.3333, 1.0, 0.3631], ["N", 0.1667, 0.1667, 0.3631], ["N", 0.3333, 0.5, 0.3631], ["N", 0.5, 0.8333, 0.3631], ["N", 0.5, 0.3333, 0.3631], ["N", 0.6667, 0.6667, 0.3631], ["N", 0.8333, 1.0, 0.3631], ["N", 0.6667, 0.1667, 0.3631], ["N", 0.8333, 0.5, 0.3631], ["N", 0.0, 0.8333, 0.3631], ["N", 1.0, 0.3333, 0.3631], ["H", 0.3333, 1.0, 0.3414], ["H", 0.1667, 0.1667, 0.3414], ["H", 0.3333, 0.5, 0.3414], ["H", 0.5, 0.8333, 0.3414], ["H", 0.6667, 0.6667, 0.3414], ["H", 0.6667, 0.1667, 0.3414], ["H", 0.8333, 0.5, 0.3414], ["H", 0.0, 0.8333, 0.3414], ["H", 1.0, 0.3333, 0.3414], ["Ga", 0.9998, 0.5025, 0.9984], ["Ga", 0.1654, 0.8334, 0.0017], ["Ga", 0.0017, 0.0008, 0.0015], ["Ga", 0.1713, 0.3331, 0.9972], ["Ga", 0.3315, 0.6648, 0.0022], ["Ga", 0.3362, 0.1662, 0.0005], ["Ga", 0.5019, 0.505, 0.9997], ["Ga", 0.6711, 0.8374, 0.0004], ["Ga", 0.4954, 0.9959, 0.9987], ["Ga", 0.6604, 0.327, 0.999], ["Ga", 0.8329, 0.6648, 0.001], ["Ga", 0.8338, 0.167, 0.0014], ["N", 0.1651, 0.6651, 0.0145], ["N", 0.3342, 0.9989, 0.0146], ["N", 0.1696, 0.1685, 0.0134], ["N", 0.3341, 0.4994, 0.0136], ["N", 0.5018, 0.8336, 0.0129], ["N", 0.5005, 0.3379, 0.013], ["N", 0.6673, 0.6692, 0.0139], ["N", 0.8351, 0.0012, 0.0147], ["N", 0.6629, 0.1613, 0.0135], ["N", 0.8289, 0.4951, 0.0132], ["N", 0.9987, 0.8328, 0.0142], ["N", 0.0047, 0.336, 0.0121], ["Ga", 0.1657, 0.6659, 0.0557], ["Ga", 0.3339, 0.0, 0.0556], ["Ga", 0.1675, 0.1678, 0.0551], ["Ga", 0.3331, 0.499, 0.0553], ["Ga", 0.5007, 0.8343, 0.0552], ["Ga", 0.5005, 0.3344, 0.055], ["Ga", 0.6666, 0.6669, 0.0554], ["Ga", 0.8335, 0.0002, 0.0559], ["Ga", 0.6656, 0.1657, 0.0551], ["Ga", 0.8326, 0.4988, 0.0549], ["Ga", 0.9998, 0.8333, 0.0557], ["Ga", 0.0017, 0.3345, 0.0544], ["N", 0.0, 0.5, 0.069], ["N", 0.1667, 0.8333, 0.069], ["N", 0.0, 0.0, 0.069], ["N", 0.1667, 0.3333, 0.069], ["N", 0.3333, 0.6667, 0.069], ["N", 0.3333, 0.1667, 0.069], ["N", 0.5, 0.5, 0.069], ["N", 0.6667, 0.8333, 0.069], ["N", 0.5, 0.0, 0.069], ["N", 0.6667, 0.3333, 0.069], ["N", 0.8333, 0.6667, 0.069], ["N", 0.8333, 0.1667, 0.069], ["Ga", 0.0, 0.5, 0.1108], ["Ga", 0.1667, 0.8333, 0.1108], ["Ga", 0.0, 0.0, 0.1108], ["Ga", 0.1667, 0.3333, 0.1108], ["Ga", 0.3333, 0.6667, 0.1108], ["Ga", 0.3333, 0.1667, 0.1108], ["Ga", 0.5, 0.5, 0.1108], ["Ga", 0.6667, 0.8333, 0.1108], ["Ga", 0.5, 0.0, 0.1108], ["Ga", 0.6667, 0.3333, 0.1108], ["Ga", 0.8333, 0.6667, 0.1108], ["Ga", 0.8333, 0.1667, 0.1108], ["N", 0.1667, 0.6667, 0.1244], ["N", 0.3333, 1.0, 0.1244], ["N", 0.1667, 0.1667, 0.1244], ["N", 0.3333, 0.5, 0.1244], ["N", 0.5, 0.8333, 0.1244], ["N", 0.5, 0.3333, 0.1244], ["N", 0.6667, 0.6667, 0.1244], ["N", 0.8333, 1.0, 0.1244], ["N", 0.6667, 0.1667, 0.1244], ["N", 0.8333, 0.5, 0.1244], ["N", 0.0, 0.8333, 0.1244], ["N", 1.0, 0.3333, 0.1244], ["Ga", 0.1667, 0.6667, 0.1662], ["Ga", 0.3333, 1.0, 0.1662], ["Ga", 0.1667, 0.1667, 0.1662], ["Ga", 0.3333, 0.5, 0.1662], ["Ga", 0.5, 0.8333, 0.1662], ["Ga", 0.5, 0.3333, 0.1662], ["Ga", 0.6667, 0.6667, 0.1662], ["Ga", 0.8333, 1.0, 0.1662], ["Ga", 0.6667, 0.1667, 0.1662], ["Ga", 0.8333, 0.5, 0.1662], ["Ga", 0.0, 0.8333, 0.1662], ["Ga", 1.0, 0.3333, 0.1662], ["N", 0.0, 0.5, 0.1798], ["N", 0.1667, 0.8333, 0.1798], ["N", 0.0, 0.0, 0.1798], ["N", 0.1667, 0.3333, 0.1798], ["N", 0.3333, 0.6667, 0.1798], ["N", 0.3333, 0.1667, 0.1798], ["N", 0.5, 0.5, 0.1798], ["N", 0.6667, 0.8333, 0.1798], ["N", 0.5, 0.0, 0.1798], ["N", 0.6667, 0.3333, 0.1798], ["N", 0.8333, 0.6667, 0.1798], ["N", 0.8333, 0.1667, 0.1798], ["Ga", 0.0, 0.5, 0.2215], ["Ga", 0.1667, 0.8333, 0.2215], ["Ga", 0.0, 0.0, 0.2215], ["Ga", 0.1667, 0.3333, 0.2215], ["Ga", 0.3333, 0.6667, 0.2215], ["Ga", 0.3333, 0.1667, 0.2215], ["Ga", 0.5, 0.5, 0.2215], ["Ga", 0.6667, 0.8333, 0.2215], ["Ga", 0.5, 0.0, 0.2215], ["Ga", 0.6667, 0.3333, 0.2215], ["Ga", 0.8333, 0.6667, 0.2215], ["Ga", 0.8333, 0.1667, 0.2215], ["N", 0.1667, 0.6667, 0.2352], ["N", 0.3333, 1.0, 0.2352], ["N", 0.1667, 0.1667, 0.2352], ["N", 0.3333, 0.5, 0.2352], ["N", 0.5, 0.8333, 0.2352], ["N", 0.5, 0.3333, 0.2352], ["N", 0.6667, 0.6667, 0.2352], ["N", 0.8333, 1.0, 0.2352], ["N", 0.6667, 0.1667, 0.2352], ["N", 0.8333, 0.5, 0.2352], ["N", 0.0, 0.8333, 0.2352], ["N", 1.0, 0.3333, 0.2352], ["H", 0.3333, 1.0, 0.2569], ["H", 0.1667, 0.1667, 0.2569], ["H", 0.3333, 0.5, 0.2569], ["H", 0.5, 0.8333, 0.2569], ["H", 0.6667, 0.6667, 0.2569], ["H", 0.6667, 0.1667, 0.2569], ["H", 0.8333, 0.5, 0.2569], ["H", 0.0, 0.8333, 0.2569], ["H", 1.0, 0.3333, 0.2569], ["O", 0.842, 0.1903, 0.6374], ["Y", 0.6011, 0.4229, 0.7262], ["O", 0.5282, 0.2028, 0.738], ["Al", 0.4982, 0.8156, 0.6552], ["O", 0.3321, 0.9179, 0.804], ["O", 0.2307, 0.4691, 0.8451], ["Y", 0.343, 0.5507, 0.7116], ["Al", 0.3434, 0.5224, 0.9456], ["O", 0.8269, 0.0691, 0.6921], ["Al", 0.1866, 0.5402, 0.6547], ["Y", 0.0055, 0.472, 0.712], ["O", 0.819, 0.6692, 0.9619], ["Al", 0.852, 0.0178, 0.9475], ["Al", 0.8639, 0.7747, 0.7662], ["O", 0.4506, 0.9629, 0.9582], ["O", 0.0102, 0.3676, 0.7985], ["O", 0.5497, 0.6762, 0.8331], ["Al", 0.2978, 0.7972, 0.9479], ["Y", 0.9801, 0.6784, 0.9315], ["Y", 0.4794, 0.6116, 0.7792], ["O", 0.4605, 0.4911, 0.7393], ["O", 0.2295, 0.1307, 0.8095], ["O", 0.7112, 0.6049, 0.698], ["Al", 0.8708, 0.4408, 0.8783], ["O", 0.4798, 0.4114, 0.868], ["Al", 0.6847, 0.2007, 0.7426], ["O", 0.3387, 0.6784, 0.8002], ["O", 0.0785, 0.5819, 0.7512], ["O", 0.6449, 0.8178, 0.6368], ["Y", 0.5371, 0.2538, 0.8785], ["O", 0.621, 0.2877, 0.64], ["Y", 0.7887, 0.1198, 0.7967], ["O", 0.3478, 0.1488, 0.9621], ["Al", 0.0133, 0.6922, 0.8341], ["O", 0.2582, 0.4187, 0.7898], ["O", 0.8671, 0.8509, 0.7307], ["O", 0.2988, 0.9023, 0.7298], ["O", 0.5157, 0.6996, 0.6838], ["O", 0.1265, 0.0994, 0.6878], ["O", 0.0358, 0.5511, 0.6406], ["O", 0.4996, 0.4607, 0.6365], ["O", 0.7018, 0.0497, 0.7493], ["O", 0.5883, 0.9289, 0.8172], ["O", 0.9777, 0.5084, 0.9599], ["O", 0.3239, 0.661, 0.962], ["Y", 0.252, 0.9057, 0.8823], ["Y", 0.261, 0.7726, 0.7657], ["Al", 0.2648, 0.0044, 0.8239], ["O", 0.4656, 0.3092, 0.6893], ["Y", 0.1888, 0.564, 0.8813], ["O", 0.2163, 0.7394, 0.9146], ["Y", 0.8246, 0.3223, 0.9363], ["O", 0.8349, 0.6134, 0.7488], ["Al", 0.1755, 0.0185, 0.6566], ["O", 0.2382, 0.6748, 0.6871], ["O", 0.8445, 0.6612, 0.6377], ["O", 0.2211, 0.3531, 0.9584], ["O", 0.3298, 0.7773, 0.8583], ["O", 0.0054, 0.6063, 0.8671], ["O", 0.0935, 0.6224, 0.8121], ["O", 0.549, 0.4785, 0.8048], ["Al", 0.6989, 0.6414, 0.8183], ["Y", 0.9943, 0.0976, 0.725], ["O", 0.6567, 0.8782, 0.8769], ["O", 0.6272, 0.1585, 0.9123], ["Y", 0.8752, 0.8795, 0.8846], ["O", 0.8474, 0.6109, 0.8161], ["O", 0.7784, 0.309, 0.7119], ["O", 0.8125, 0.4841, 0.9095], ["O", 0.034, 0.0278, 0.6366], ["Al", 0.4046, 0.8276, 0.8236], ["O", 0.7542, 0.2816, 0.7756], ["Y", 0.6345, 0.8796, 0.7187], ["O", 0.9886, 0.1245, 0.7786], ["Y", 0.6778, 0.1438, 0.6675], ["O", 0.7157, 0.7024, 0.9102], ["O", 0.8329, 0.0547, 0.8399], ["O", 0.1344, 0.4171, 0.6844], ["Y", 0.3203, 0.1099, 0.7176], ["O", 0.8332, 0.1525, 0.9622], ["O", 0.0016, 0.0192, 0.9623], ["Al", 0.4908, 0.1299, 0.9408], ["O", 0.1626, 0.3851, 0.6338], ["O", 0.5242, 0.9762, 0.6371], ["O", 0.6312, 0.2749, 0.9611], ["O", 0.0267, 0.8747, 0.7815], ["O", 0.0728, 0.3271, 0.737], ["Y", 0.5339, 0.6295, 0.8794], ["O", 0.4316, 0.7267, 0.7426], ["Al", 0.8707, 0.7013, 0.7144], ["Y", 0.9074, 0.4974, 0.7836], ["Y", 0.1825, 0.1043, 0.9334], ["O", 0.3202, 0.1646, 0.637], ["O", 0.1602, 0.8148, 0.963], ["O", 0.38, 0.0913, 0.8525], ["Y", 0.3564, 0.3599, 0.8276], ["O", 0.3439, 0.6756, 0.6371], ["O", 0.7174, 0.7447, 0.7856], ["O", 0.065, 0.8999, 0.9078], ["Al", 0.6838, 0.6876, 0.9466], ["O", 0.7926, 0.7805, 0.8449], ["O", 0.5133, 0.5577, 0.9596], ["O", 0.3675, 0.1024, 0.9113], ["O", 0.1292, 0.8437, 0.6381], ["O", 0.2847, 0.9813, 0.6791], ["O", 0.3504, 0.5526, 0.909], ["Al", 0.1811, 0.5157, 0.8123], ["O", 0.8922, 0.0544, 0.9113], ["O", 0.5072, 0.9254, 0.6885], ["O", 0.7384, 0.2981, 0.8596], ["O", 0.1183, 0.871, 0.8435], ["O", 0.9834, 0.6779, 0.6916], ["O", 0.1795, 0.1179, 0.7479], ["Al", 0.6822, 0.868, 0.8392], ["Y", 0.0203, 0.1952, 0.6602], ["Al", 0.4748, 0.3022, 0.6525], ["O", 0.9594, 0.3589, 0.8942], ["Al", 0.0001, 0.6842, 0.6539], ["O", 0.7089, 0.8517, 0.9602], ["Y", 0.6542, 0.646, 0.6578], ["Al", 0.3179, 0.857, 0.695], ["Y", 0.7746, 0.121, 0.8791], ["Al", 0.0932, 0.3133, 0.7734], ["Al", 0.1076, 0.0561, 0.7815]]}, "definitions": "The barrier for holes is the channel's valence edge less the insulator's, and that for electrons is the insulator's conduction edge less the channel's. By our own rule, the glass's valence edge passes over one filled level for every 20 anions, which in oxides usually puts it 0.2 to 0.7 eV under the highest, and with nitrogen can put it further. Its conduction edge passes over up to as many empty levels that are spread over fewer than ten atoms.", "run_times": ["r²SCAN and HSE06 on the channel's crystal (4 atoms): 11 s on 16 vCPUs (Intel Xeon).", "melt, quench and vibrations of the glass with PET-MAD, 6 runs (110 atoms): 1,494 to 2,301 s each on 4 vCPUs (AMD EPYC).", "r²SCAN relaxation of the glass in the DFT code, 6 runs (110 atoms): 90 to 662 s each on 16 vCPUs (AMD EPYC, Intel Xeon).", "levels of the glass in the DFT code, once with HSE06 and twice with dielectric-dependent PBE0, 6 runs (110 atoms): 173 to 328 s each on 16 vCPUs (AMD EPYC, Intel Xeon).", "melt and quench of the insulator on the channel with PET-MAD, 10 runs (292 atoms): 1,172 to 1,667 s each on 16 vCPUs (AMD EPYC).", "r²SCAN relaxation of the stack in the DFT code, 10 runs (382 atoms): 294 to 657 s each on 16 vCPUs (AMD EPYC, Intel Xeon)."]}